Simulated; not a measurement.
{"fragment": "SiHBr", "formula": "SiHBr", "face": "HfSi(210)", "about": "Part of a network of reactions for the thermal atomic layer deposition of HfSi on itself. The slab was cut from the crystal at rev-vdW-DF2's lattice (a = 6.878, b = 3.778, c = 5.234 Å), and is 6.0 Å thick, with its lowest 42% of atoms held and Si outermost. In rev-vdW-DF2 it had the lowest surface energy of 39 endings of 9 low-index faces that aren't polar, each in its smallest cell, at chemical potentials midway between those of the film's equilibria with its two neighbouring solids. In rev-vdW-DF2's tests of this slab with Cl, CO and an adatom, a finer k-mesh than the energies' moved an energy of adsorption by up to 0.004 eV (0.2%), a wider cell (where the site was the same) by 0.009 eV (0.5%), and more held layers by 0.07 eV (4.1%), where the percentages are of those energies' mean size.", "method": "Plane-wave PAW DFT. rev-vdW-DF2 made the structures and vibrations, from starts that learned potentials proposed, and r²SCAN+rVV10, optB88-vdW and RPBE are single points on those structures. optB88-vdW is close kin to rev-vdW-DF2, so their agreement shows little, and RPBE has no dispersion, so it binds large fragments too weakly. A star marks what is adsorbed. Each fragment is alone in its cell on a clean face, where a film that grows is crowded and rough. Energies are electronic, with no zero-point energy unless they say so. The slab is Hf24Si24, with its lowest 20 atoms held, in a cell of 1.07 nm² by 22.5 Å, with a dipole correction. Its k-mesh is 2×2 shifted for structures and 3×3 for energies, which are extrapolated from a Gaussian smearing of 0.2 eV. Each energy had a search for lower electronic states. rev-vdW-DF2's also tested for a magnet, and the other methods have spin only where it found one. Free molecules and solids were relaxed in rev-vdW-DF2 too, in cells and meshes of their own, and each method has one cutoff for them and the slab. Atoms count as bonded within 1.22 times the sum of their covalent radii plus 0.1 Å, and hollows of different stacking aren't told apart. Wavenumbers are with the slab held still, so by the reduced mass the stretch of a bond to one of its atoms is too low, by up to about half where that atom is much the lighter.", "search": "The learned potential PET-MAD relaxed 40 starts, which were made by docking it at random sites. It then tried 16 changes to the lowest. Another learned potential relaxed 96 more starts. DFT relaxed 5 of the proposed structures.", "known_errors": ["Against 9 binding energies of H, O and small molecules on Ru, Rh and Ir, derived from measurements, the mean absolute error was 0.33 eV (29% of the mean size) in rev-vdW-DF2, 0.49 (43%) in r²SCAN+rVV10, 0.33 (29%) in optB88-vdW and 0.29 (25%) in RPBE. In rev-vdW-DF2, all of them were too strong. RPBE's error is mostly that of NH₃ and two alkanes, which it binds too weakly or not at all. In rev-vdW-DF2, 7 differences between them of over 0.2 eV (0.61 on average) were 25% off, and 100% had the right sign. So rev-vdW-DF2 missed our pass mark (0.2 eV and 25%, with differences under 50% off and 85% right in sign). Trends between faces are barely tested. No measured case had a halogen, a precursor or a large ligand, or was on Mo or a compound.", "A random 75 early fragments were searched again, about three times as hard and from another seed. In rev-vdW-DF2 that found a state over 0.1 eV lower (3% of a mean formation energy) in 6 of them, by at most 0.8 eV. The larger ones among them had had about 50 to 65 starts on PET-MAD, where later ones have 112."], "first_starts_that_became_something_else_on_PET-MAD": {"SiH* + Br*": 13, "Br* + H* + Si*": 1}, "formation_energy_eV": {"reaction": "SiH4(g) + HBr(g) → SiHBr* + 2 H2(g)", "rev-vdW-DF2": -1.95, "r²SCAN+rVV10": -1.89, "optB88-vdW": -1.88, "RPBE": -1.11, "range": "0.84 eV, 49% of their mean size (0.07 eV without RPBE)", "signs": "agree"}, "in_rev-vdW-DF2": {"bonded": "Si to 2 Hf and 1 Si; H to 1 Hf; Br to 1 Hf", "bonds_to_the_slab_Å": {"Si1–Si(s)": [2.67], "Si1–Hf(s)": [2.69, 2.74], "H2–Hf(s)": [2.09], "Br3–Hf(s)": [2.74]}, "own_bonds_Å": {"Si1–H2": 1.58, "Si1–Br3": 2.57}, "bader_charge_e": -0.7, "bader_charges_e": {"Si1": 0.52, "H2": -0.66, "Br3": -0.57}, "work_function_eV": {"clean": 4.4, "with_it": 4.61}, "d_band_centre_of_the_bonded_atoms_when_clean_eV": 1.4, "largest_move_of_a_slab_atom_Å": 0.2, "wavenumbers_cm-1": "53 72 107 157 232 244 593 1010 1658", "poses_and_their_eV_above_it_on_the_structures_mesh": [["Si to 2 Hf and 1 Si; H to 1 Hf; Br to 1 Hf", 0.0], ["Si to 2 Hf and 1 Si; Br to 1 Hf", 0.05], ["Si to 2 Hf and 1 Si; Br to 1 Hf", 0.09], ["Si to 1 Hf and 1 Si; H to 1 Hf; Br to 1 Hf", 0.15], ["Si to 2 Hf and 1 Si; H to 1 Hf", 0.35]], "structure_Å": "Si1 0.00 0.00 1.34; H2 1.57 -0.05 1.22; Br3 0.19 -2.38 2.29; Si(s) -0.82 -1.21 -0.88; Hf(s) 1.63 0.08 -0.86; Hf(s) -1.44 1.48 -0.38; Hf(s) 0.92 -3.13 -0.24"}, "run_times": ["a search for a fragment's poses with the learned potential PET-MAD (51 atoms): 134 s on 16 vCPUs (Intel Xeon).", "relaxations with a learned potential, and not DFT (51 atoms): 12 s on one shared H100.", "rev-vdW-DF2 relaxation of a slab, 6 runs (48 to 51 atoms): 54 to 92 s each on 16 vCPUs (AMD EPYC, Intel Xeon).", "rev-vdW-DF2 single point on a slab, with a search for lower electronic states, 3 runs (48 to 51 atoms): 25 to 248 s each on 16 vCPUs (AMD EPYC, Intel Xeon).", "r²SCAN+rVV10 single point on a slab, with a search for lower electronic states, 2 runs (48 to 51 atoms): 75 to 90 s each on 16 vCPUs (AMD EPYC).", "optB88-vdW single point on a slab, with a search for lower electronic states, 2 runs (48 to 51 atoms): 50 to 76 s each on 16 vCPUs (AMD EPYC, Intel Xeon).", "RPBE single point on a slab, with a search for lower electronic states, 2 runs (48 to 51 atoms): 24 s each on 16 vCPUs (AMD EPYC).", "rev-vdW-DF2 force constants of an adsorbate by finite differences in the DFT code (51 atoms): 189 s on 16 vCPUs (AMD EPYC)."]}